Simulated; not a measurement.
{"pair": "Ne–Y", "atomic_numbers": [10, 39], "series": ["Short-range repulsion between Ne and another atom", "Short-range repulsion between Y and another atom"], "about": "The energy of two neutral atoms as they're pushed together, over that of the separate atoms in the same method. It sets how an ion scatters and slows in plasma etching, sputtering and implantation. Each value is that of the lowest electronic state found with the nuclei at rest. A real collision can be too fast to stay in that state, and can eject electrons, and in a solid the neighbours change the last few eV.", "method": "All-electron calculations in PySCF, spin-unrestricted, with scalar relativity (spin-free X2C), Gaussian nuclei, density fitting and no spin–orbit coupling. The basis is Dyall's uncontracted all-electron triple-zeta one, to which we added even-tempered diffuse functions, and d and f functions in its gaps. It has no counterpoise correction. Of the functionals, r²SCAN is the main one, and only ωB97M-V has a term for dispersion.", "search": "At each distance r²SCAN searched the spins and the numbers of filled σ, π, δ and φ orbitals, in the like double-zeta basis, with real orbitals and the symmetry C2v. It moved one electron at a time, tried the neighbouring distances' configurations and orbitals, and tried opposite spins on the two atoms. The other methods ranked up to twelve of its configurations within 2 eV of its lowest, in that basis. Its own lowest few and each of theirs were then run in the triple-zeta basis, where each method gives its lowest. They all start from r²SCAN's orbitals, so they can miss a state that it puts higher or lacks, as where Hartree–Fock would part the two spins further, or slide into another of the same symmetry. No solution's stability was tested, so one may be a saddle point, and too high. For each free atom, up to eight within 2 eV were run in every method. A d-block atom was also run from every high-spin filling of its s and d orbitals, and of their hybrids. Under about 100 eV, Hartree–Fock then made a like search of its own for the pair, and gives the lower of its two results. MP2 and CCSD(T) weren't run on that search's states.", "correlated_methods": "CCSD(T) is unrestricted MP2 in the triple-zeta basis, plus the difference between CCSD(T) and MP2 in the double-zeta one, without its highest empty orbitals. For the pair it's the lowest over the configurations that are lowest in r²SCAN, ωB97M-V or MP2. A run with an amplitude over 0.6 has broken down, and isn't counted, for the pair or for an atom. CCSD(T) also needs the same Hartree–Fock determinant in both bases. So under 100 eV it isn't given where a jump in the difference between their MP2 correlation energies suggests otherwise, as at about 0.2% of points. MP2 and CCSD(T) correlate the outer 29 of the 49 electrons, and are given only at distances where a gap still lies between those and the rest. In MP2 tests of four heavy pairs that freeze shallow shells, that raised the repulsion by up to 4% at 20 to 110 eV, and by up to 16% at a few eV.", "formulas": "ZBL, Kr–C and Molière aren't calculations of this pair. They're the general screened Coulomb formulas that simulators of sputtering and implantation use, with the last two on Firsov's screening length, as in SDTrimSP's manual (Mutzke et al., report IPP 2019-02).", "numerical_checks": "A sample of 89 pairs was searched again, about twice as widely. Atoms with open d shells are the hardest to search, and there is one such atom in 39 of those pairs, and two in 14. Of the sample's 1845 distances, the second search was over 0.05 eV lower at 5 (at worst by 0.08 eV, for Mg–La at 2.2 Å, or 4% of its energy of 2.11 eV), and the first at 4 (at worst by 0.12 eV, for Br–Zr at 2 Å, or 7.1% of its energy of -1.67 eV). At 24 test geometries of 12 pairs, a much finer grid, exact integrals on the same density, and dropping fewer nearly dependent functions each moved r²SCAN's repulsion by at most 0.004 eV, and at most 0.7%.", "lab_check": "This sort of pair hasn't been checked against measurements, which we have only for pairs of noble gases. Pairs of noble gases missed our check against 26 curves of 14 pairs, which were fitted to the scattering of fast beams between 1954 and 1974, and mostly come from one review (Leonas, Sov. Phys. Usp. 15, 266 (1973)). At the middles of those curves, from 0.4 to 78 eV, r²SCAN's closest approach is off by a mean 5.4% (the mark was 5%, the signed mean is +3.7% and the worst 13%), CCSD(T)'s by 5.4% and the ZBL formula's by 9.7%. In its changes between pairs, of a mean 0.61 Å, r²SCAN is off by 21% (the mark was a third), with the right sign in 219 of the 222 over 0.1 Å.", "doubts": ["Some of these results are doubtful; see the notes after them."], "free_atoms_in_r²SCAN": {"Ne": {"spin": 0, "highest_filled_level_eV": -13.97}, "Y": {"spin": 1, "highest_filled_level_eV": -3.2}}, "energies_eV": [{"distance_Å": 0.2, "r²SCAN": 7484.4, "LDA": 7471.1, "PBE0": 7482.7, "ωB97M-V": 7486.0, "Hartree–Fock": 7495.3, "ZBL": 7361.9, "Kr–C": 7366.4, "Molière": 7129.1}, {"distance_Å": 0.25, "r²SCAN": 4700.2, "LDA": 4689.7, "PBE0": 4698.9, "ωB97M-V": 4701.8, "Hartree–Fock": 4709.3, "ZBL": 4583.5, "Kr–C": 4634.7, "Molière": 4564.5}, {"distance_Å": 0.3, "r²SCAN": 3077.0, "LDA": 3068.1, "PBE0": 3075.6, "ωB97M-V": 3077.9, "Hartree–Fock": 3083.4, "MP2": 3079.3, "CCSD(T)": 3079.9, "ZBL": 3017.4, "Kr–C": 3084.6, "Molière": 3118.8}, {"distance_Å": 0.35, "r²SCAN": 2096.3, "LDA": 2088.5, "PBE0": 2095.0, "ωB97M-V": 2097.0, "Hartree–Fock": 2101.2, "MP2": 2097.8, "CCSD(T)": 2098.2, "ZBL": 2070.0, "Kr–C": 2136.0, "Molière": 2231.0}, {"distance_Å": 0.4, "r²SCAN": 1484.6, "LDA": 1477.6, "PBE0": 1483.5, "ωB97M-V": 1485.3, "Hartree–Fock": 1489.1, "MP2": 1485.8, "CCSD(T)": 1486.2, "ZBL": 1466.6, "Kr–C": 1524.0, "Molière": 1649.7}, {"distance_Å": 0.45, "r²SCAN": 1088.1, "LDA": 1081.8, "PBE0": 1087.2, "ωB97M-V": 1088.8, "Hartree–Fock": 1092.6, "MP2": 1089.3, "CCSD(T)": 1089.8, "ZBL": 1066.4, "Kr–C": 1113.5, "Molière": 1249.8}, {"distance_Å": 0.5, "r²SCAN": 817.7, "LDA": 812.0, "PBE0": 817.0, "ωB97M-V": 818.5, "Hartree–Fock": 822.4, "MP2": 818.9, "CCSD(T)": 819.4, "ZBL": 792.3, "Kr–C": 829.6, "Molière": 964.3}, {"distance_Å": 0.6, "r²SCAN": 471.7, "LDA": 467.4, "PBE0": 471.2, "ωB97M-V": 472.5, "Hartree–Fock": 475.6, "MP2": 472.4, "CCSD(T)": 472.8, "ZBL": 460.1, "Kr–C": 482.9, "Molière": 596.7}, {"distance_Å": 0.7, "r²SCAN": 273.0, "LDA": 270.0, "PBE0": 272.5, "ωB97M-V": 273.7, "Hartree–Fock": 274.8, "MP2": 273.5, "CCSD(T)": 273.7, "ZBL": 281.4, "Kr–C": 295.4, "Molière": 382.5}, {"distance_Å": 0.8, "r²SCAN": 163.5, "LDA": 161.1, "PBE0": 163.2, "ωB97M-V": 164.2, "Hartree–Fock": 165.0, "MP2": 164.1, "CCSD(T)": 164.3, "ZBL": 178.8, "Kr–C": 187.8, "Molière": 251.0}, {"distance_Å": 0.9, "r²SCAN": 103.1, "LDA": 101.0, "PBE0": 102.8, "ωB97M-V": 103.6, "Hartree–Fock": 104.2, "MP2": 103.8, "CCSD(T)": 103.6, "ZBL": 117.1, "Kr–C": 123.0, "Molière": 167.6}, {"distance_Å": 1.0, "r²SCAN": 67.81, "LDA": 66.01, "PBE0": 67.56, "ωB97M-V": 68.01, "Hartree–Fock": 68.98, "MP2": 68.4, "CCSD(T)": 68.16, "ZBL": 78.49, "Kr–C": 82.44, "Molière": 113.3}, {"distance_Å": 1.1, "r²SCAN": 45.68, "LDA": 44.02, "PBE0": 45.48, "ωB97M-V": 45.87, "Hartree–Fock": 47.03, "MP2": 46.17, "CCSD(T)": 46.09, "ZBL": 53.69, "Kr–C": 56.27, "Molière": 77.44}, {"distance_Å": 1.2, "r²SCAN": 30.94, "LDA": 29.42, "PBE0": 30.78, "ωB97M-V": 31.14, "Hartree–Fock": 32.36, "MP2": 31.3, "CCSD(T)": 31.35, "ZBL": 37.36, "Kr–C": 38.97, "Molière": 53.36}, {"distance_Å": 1.3, "r²SCAN": 20.81, "LDA": 19.46, "PBE0": 20.7, "ωB97M-V": 21.01, "Hartree–Fock": 22.14, "MP2": 21.08, "CCSD(T)": 21.18, "ZBL": 26.41, "Kr–C": 27.3, "Molière": 37.02}, {"distance_Å": 1.4, "r²SCAN": 13.85, "LDA": 12.69, "PBE0": 13.78, "ωB97M-V": 14.03, "Hartree–Fock": 15.0, "MP2": 14.08, "CCSD(T)": 14.15, "ZBL": 18.93, "Kr–C": 19.3, "Molière": 25.84}, {"distance_Å": 1.5, "r²SCAN": 9.137, "LDA": 8.163, "PBE0": 9.097, "ωB97M-V": 9.296, "Hartree–Fock": 10.08, "MP2": 9.351, "CCSD(T)": 9.379, "ZBL": 13.75, "Kr–C": 13.74, "Molière": 18.13}, {"distance_Å": 1.6, "r²SCAN": 5.996, "LDA": 5.191, "PBE0": 5.985, "ωB97M-V": 6.133, "Hartree–Fock": 6.753, "MP2": 6.216, "CCSD(T)": 6.192, "ZBL": 10.1, "Kr–C": 9.85, "Molière": 12.78}, {"distance_Å": 1.8, "r²SCAN": 2.602, "LDA": 2.065, "PBE0": 2.625, "ωB97M-V": 2.698, "Hartree–Fock": 3.076, "MP2": 2.844, "CCSD(T)": 2.734, "ZBL": 5.635, "Kr–C": 5.133, "Molière": 6.42}, {"distance_Å": 2.0, "r²SCAN": 1.21, "LDA": 0.85, "PBE0": 1.243, "ωB97M-V": 1.27, "Hartree–Fock": 1.507, "MP2": 1.453, "CCSD(T)": 1.299, "ZBL": 3.266, "Kr–C": 2.715, "Molière": 3.265}, {"distance_Å": 2.2, "r²SCAN": 0.606, "LDA": 0.345, "PBE0": 0.66, "ωB97M-V": 0.673, "Hartree–Fock": 0.848, "MP2": 0.821, "CCSD(T)": 0.756, "ZBL": 1.954, "Kr–C": 1.453, "Molière": 1.677}, {"distance_Å": 2.4, "r²SCAN": 0.322, "LDA": 0.141, "PBE0": 0.372, "ωB97M-V": 0.378, "Hartree–Fock": 0.558, "MP2": 0.505, "CCSD(T)": 0.45, "ZBL": 1.2, "Kr–C": 0.784, "Molière": 0.869}, {"distance_Å": 2.6, "r²SCAN": 0.189, "LDA": 0.056, "PBE0": 0.231, "ωB97M-V": 0.234, "Hartree–Fock": 0.396, "MP2": 0.341, "CCSD(T)": 0.296, "ZBL": 0.752, "Kr–C": 0.426, "Molière": 0.453}, {"distance_Å": 2.8, "r²SCAN": 0.117, "LDA": 0.014, "PBE0": 0.148, "ωB97M-V": 0.15, "Hartree–Fock": 0.286, "MP2": 0.239, "CCSD(T)": 0.205, "ZBL": 0.48, "Kr–C": 0.233, "Molière": 0.238}, {"distance_Å": 3.0, "r²SCAN": 0.073, "LDA": -0.011, "PBE0": 0.094, "ωB97M-V": 0.094, "Hartree–Fock": 0.209, "MP2": 0.169, "CCSD(T)": 0.143, "ZBL": 0.31, "Kr–C": 0.128, "Molière": 0.125}, {"distance_Å": 3.25, "r²SCAN": 0.038, "LDA": -0.026, "PBE0": 0.049, "ωB97M-V": 0.047, "Hartree–Fock": 0.139, "MP2": 0.11, "CCSD(T)": 0.089, "ZBL": 0.182, "Kr–C": 0.061, "Molière": 0.057}], "closest_approach": {"about": "The turning point of a head-on collision with that energy in the centre-of-mass frame, by interpolating each method's energies.", "values": [{"energy_eV": 1, "distance_Å": {"r²SCAN": 2.053, "LDA": 1.963, "PBE0": 2.066, "ωB97M-V": 2.072, "Hartree–Fock": 2.137, "MP2": 2.127, "CCSD(T)": 2.092, "ZBL": 2.477, "Kr–C": 2.321, "Molière": 2.357}, "formulas'_errors_in_%_of_r²SCAN's_distance": {"ZBL": 20.6, "Kr–C": 13.0, "Molière": 14.8}, "of_the_methods_but_Hartree–Fock": {"spread_in_%_of_r²SCAN's_distance": 8.0, "against_ZBL": "all stop the atoms closer together"}}, {"energy_eV": 3, "distance_Å": {"r²SCAN": 1.765, "LDA": 1.718, "PBE0": 1.766, "ωB97M-V": 1.773, "Hartree–Fock": 1.807, "MP2": 1.785, "CCSD(T)": 1.776, "ZBL": 2.032, "Kr–C": 1.968, "Molière": 2.025}, "formulas'_errors_in_%_of_r²SCAN's_distance": {"ZBL": 15.2, "Kr–C": 11.5, "Molière": 14.8}, "of_the_methods_but_Hartree–Fock": {"spread_in_%_of_r²SCAN's_distance": 3.8, "against_ZBL": "all stop the atoms closer together"}}, {"energy_eV": 10, "distance_Å": {"r²SCAN": 1.478, "LDA": 1.454, "PBE0": 1.477, "ωB97M-V": 1.482, "Hartree–Fock": 1.502, "MP2": 1.484, "CCSD(T)": 1.484, "ZBL": 1.603, "Kr–C": 1.595, "Molière": 1.671}, "formulas'_errors_in_%_of_r²SCAN's_distance": {"ZBL": 8.4, "Kr–C": 7.9, "Molière": 13.0}, "of_the_methods_but_Hartree–Fock": {"spread_in_%_of_r²SCAN's_distance": 2.0, "against_ZBL": "all stop the atoms closer together"}}, {"energy_eV": 30, "distance_Å": {"r²SCAN": 1.208, "LDA": 1.195, "PBE0": 1.207, "ωB97M-V": 1.21, "Hartree–Fock": 1.22, "MP2": 1.211, "CCSD(T)": 1.211, "ZBL": 1.263, "Kr–C": 1.273, "Molière": 1.358}, "formulas'_errors_in_%_of_r²SCAN's_distance": {"ZBL": 4.5, "Kr–C": 5.4, "Molière": 12.5}, "of_the_methods_but_Hartree–Fock": {"spread_in_%_of_r²SCAN's_distance": 1.3, "against_ZBL": "all stop the atoms closer together"}}, {"energy_eV": 100, "distance_Å": {"r²SCAN": 0.907, "LDA": 0.902, "PBE0": 0.906, "ωB97M-V": 0.908, "Hartree–Fock": 0.91, "MP2": 0.909, "CCSD(T)": 0.908, "ZBL": 0.939, "Kr–C": 0.951, "Molière": 1.033}, "formulas'_errors_in_%_of_r²SCAN's_distance": {"ZBL": 3.5, "Kr–C": 4.9, "Molière": 13.9}, "of_the_methods_but_Hartree–Fock": {"spread_in_%_of_r²SCAN's_distance": 0.7, "against_ZBL": "all stop the atoms closer together"}}, {"energy_eV": 300, "distance_Å": {"r²SCAN": 0.682, "LDA": 0.68, "PBE0": 0.682, "ωB97M-V": 0.683, "Hartree–Fock": 0.684, "MP2": 0.683, "CCSD(T)": 0.683, "ZBL": 0.686, "Kr–C": 0.697, "Molière": 0.757}, "formulas'_errors_in_%_of_r²SCAN's_distance": {"ZBL": 0.6, "Kr–C": 2.1, "Molière": 11.0}, "of_the_methods_but_Hartree–Fock": {"spread_in_%_of_r²SCAN's_distance": 0.4, "against_ZBL": "all stop the atoms closer together"}}, {"energy_eV": 1000, "distance_Å": {"r²SCAN": 0.4645, "LDA": 0.4634, "PBE0": 0.4643, "ωB97M-V": 0.4646, "Hartree–Fock": 0.4653, "MP2": 0.4647, "CCSD(T)": 0.4648, "ZBL": 0.4605, "Kr–C": 0.4679, "Molière": 0.4928}, "formulas'_errors_in_%_of_r²SCAN's_distance": {"ZBL": -0.8, "Kr–C": 0.7, "Molière": 6.1}, "of_the_methods_but_Hartree–Fock": {"spread_in_%_of_r²SCAN's_distance": 0.3, "against_ZBL": "all stop the atoms farther apart"}}, {"energy_eV": 3000, "distance_Å": {"r²SCAN": 0.3032, "LDA": 0.3028, "PBE0": 0.3031, "ωB97M-V": 0.3032, "Hartree–Fock": 0.3034, "MP2": 0.3032, "CCSD(T)": 0.3032, "ZBL": 0.3007, "Kr–C": 0.3036, "Molière": 0.3055}, "formulas'_errors_in_%_of_r²SCAN's_distance": {"ZBL": -0.8, "Kr–C": 0.2, "Molière": 0.8}, "of_the_methods_but_Hartree–Fock": {"spread_in_%_of_r²SCAN's_distance": 0.1, "against_ZBL": "all stop the atoms farther apart"}}]}, "momentum_transfer_cross_section": {"about": "The classical scattering integral of 1 − cos θ over the impact area, at that energy in the centre-of-mass frame, by our own quadrature. A calculated curve counts only where it's positive, so the pair's attraction is left out. The nuclear stopping is the energy that the moving atom loses to one at rest, integrated over the impact area, and so is that area times half its loss in a head-on collision. It's for the elements' mean masses, and leaves out electronic stopping.", "values": [{"energy_eV": 100, "area_Å²": {"r²SCAN": 3.12, "LDA": 3.08, "PBE0": 3.11, "ωB97M-V": 3.12, "Hartree–Fock": 3.15, "MP2": 3.13, "CCSD(T)": 3.13, "ZBL": 3.34, "Kr–C": 3.43, "Molière": 4.0}, "formulas'_errors_in_%_of_r²SCAN's_area": {"ZBL": 7.1, "Kr–C": 10.0, "Molière": 28.3}, "nuclear_stopping": {"Ne on Y": {"energy_in_the_laboratory_eV": 123, "eV_Å²": {"r²SCAN": 115.0, "ZBL": 124.0}}, "Y on Ne": {"energy_in_the_laboratory_eV": 541, "eV_Å²": {"r²SCAN": 508.0, "ZBL": 544.0}}}}, {"energy_eV": 300, "area_Å²": {"r²SCAN": 1.78, "LDA": 1.77, "PBE0": 1.78, "ωB97M-V": 1.78, "Hartree–Fock": 1.79, "MP2": 1.78, "CCSD(T)": 1.78, "ZBL": 1.85, "Kr–C": 1.91, "Molière": 2.26}, "formulas'_errors_in_%_of_r²SCAN's_area": {"ZBL": 3.9, "Kr–C": 7.1, "Molière": 27.1}, "nuclear_stopping": {"Ne on Y": {"energy_in_the_laboratory_eV": 368, "eV_Å²": {"r²SCAN": 198.0, "ZBL": 206.0}}, "Y on Ne": {"energy_in_the_laboratory_eV": 1622, "eV_Å²": {"r²SCAN": 871.0, "ZBL": 906.0}}}}, {"energy_eV": 1000, "area_Å²": {"r²SCAN": 0.891, "LDA": 0.887, "PBE0": 0.891, "ωB97M-V": 0.892, "Hartree–Fock": 0.895, "MP2": 0.892, "CCSD(T)": 0.892, "ZBL": 0.876, "Kr–C": 0.905, "Molière": 1.04}, "formulas'_errors_in_%_of_r²SCAN's_area": {"ZBL": -1.7, "Kr–C": 1.5, "Molière": 16.7}, "nuclear_stopping": {"Ne on Y": {"energy_in_the_laboratory_eV": 1227, "eV_Å²": {"r²SCAN": 330.0, "ZBL": 324.0}}, "Y on Ne": {"energy_in_the_laboratory_eV": 5406, "eV_Å²": {"r²SCAN": 1450.0, "ZBL": 1430.0}}}}, {"energy_eV": 3000, "area_Å²": {"r²SCAN": 0.402, "LDA": 0.401, "PBE0": 0.402, "ωB97M-V": 0.402, "Hartree–Fock": 0.403, "MP2": 0.402, "CCSD(T)": 0.403, "ZBL": 0.396, "Kr–C": 0.407, "Molière": 0.433}, "formulas'_errors_in_%_of_r²SCAN's_area": {"ZBL": -1.5, "Kr–C": 1.2, "Molière": 7.6}, "nuclear_stopping": {"Ne on Y": {"energy_in_the_laboratory_eV": 3681, "eV_Å²": {"r²SCAN": 447.0, "ZBL": 440.0}}, "Y on Ne": {"energy_in_the_laboratory_eV": 16217, "eV_Å²": {"r²SCAN": 1970.0, "ZBL": 1940.0}}}}]}, "electronic_states": {"about": "In r²SCAN. The screening is the energy as a share of the bare nuclei's repulsion. The spin is the excess of electrons with one spin over those with the other, or 2S. Where S² is well over S(S + 1), the determinant mixes several spin states, and its spin needn't be the true ground state's. Other methods' spins are given where their lowest configuration's differs. A dipole is positive if the second atom's end is. The next configuration's energy is over the lowest's, and is given only where one that was run lies within 1 eV. It has to differ in its numbers of σ, π, δ or φ electrons, or of doubly filled orbitals.", "values": [{"distance_Å": 0.2, "screening": 0.267, "electrons": "21 σ, 20 π, 8 δ", "spin": 1, "S²": 0.75, "highest_filled_level_eV": -4.68, "dipole_D": 0.07, "starts_tried": 6}, {"distance_Å": 0.25, "screening": 0.209, "electrons": "21 σ, 20 π, 8 δ", "spin": 1, "S²": 0.75, "highest_filled_level_eV": -3.9, "dipole_D": 0.39, "next_configuration_eV": 0.41, "starts_tried": 12}, {"distance_Å": 0.3, "screening": 0.164, "electrons": "22 σ, 20 π, 7 δ", "spin": 1, "S²": 0.75, "highest_filled_level_eV": -5.14, "dipole_D": 2.74, "next_configuration_eV": 0.8, "starts_tried": 7}, {"distance_Å": 0.35, "screening": 0.131, "electrons": "22 σ, 20 π, 7 δ", "spin": 1, "S²": 0.75, "highest_filled_level_eV": -4.89, "dipole_D": 3.15, "starts_tried": 7}, {"distance_Å": 0.4, "screening": 0.106, "electrons": "22 σ, 20 π, 7 δ", "spin": 1, "S²": 0.75, "highest_filled_level_eV": -4.65, "dipole_D": 3.43, "starts_tried": 8}, {"distance_Å": 0.45, "screening": 0.0872, "electrons": "22 σ, 20 π, 7 δ", "spin": 1, "S²": 0.75, "highest_filled_level_eV": -4.43, "dipole_D": 3.52, "starts_tried": 13}, {"distance_Å": 0.5, "screening": 0.0728, "electrons": "22 σ, 20 π, 7 δ", "spin": 1, "S²": 0.76, "highest_filled_level_eV": -4.0, "dipole_D": 3.33, "starts_tried": 13}, {"distance_Å": 0.6, "screening": 0.0504, "electrons": "22 σ, 20 π, 7 δ", "spin": 1, "S²": 0.76, "highest_filled_level_eV": -2.36, "dipole_D": 1.26, "spin_in_other_methods": {"Hartree–Fock": 3}, "starts_tried": 16}, {"distance_Å": 0.7, "screening": 0.034, "electrons": "23 σ, 20 π, 6 δ", "spin": 3, "S²": 3.75, "highest_filled_level_eV": -3.04, "dipole_D": 1.11, "next_configuration_eV": 0.62, "starts_tried": 20}, {"distance_Å": 0.8, "screening": 0.0233, "electrons": "23 σ, 20 π, 6 δ", "spin": 3, "S²": 3.75, "highest_filled_level_eV": -3.09, "dipole_D": 0.59, "next_configuration_eV": 0.66, "starts_tried": 22}, {"distance_Å": 0.9, "screening": 0.0165, "electrons": "23 σ, 20 π, 6 δ", "spin": 3, "S²": 3.75, "highest_filled_level_eV": -2.66, "dipole_D": -0.35, "spin_in_other_methods": {"ωB97M-V": 1, "CCSD(T)": 1}, "next_configuration_eV": 0.26, "starts_tried": 24}, {"distance_Å": 1.0, "screening": 0.0121, "electrons": "24 σ, 20 π, 5 δ", "spin": 1, "S²": 0.82, "highest_filled_level_eV": -3.57, "dipole_D": -0.47, "spin_in_other_methods": {"Hartree–Fock": 3}, "next_configuration_eV": 0.24, "starts_tried": 21}, {"distance_Å": 1.1, "screening": 0.00895, "electrons": "24 σ, 20 π, 5 δ", "spin": 1, "S²": 0.79, "highest_filled_level_eV": -3.54, "dipole_D": -0.97, "next_configuration_eV": 0.61, "starts_tried": 14}, {"distance_Å": 1.2, "screening": 0.00661, "electrons": "24 σ, 20 π, 5 δ", "spin": 1, "S²": 0.77, "highest_filled_level_eV": -3.16, "dipole_D": -1.21, "next_configuration_eV": 0.84, "starts_tried": 14}, {"distance_Å": 1.3, "screening": 0.00482, "electrons": "24 σ, 20 π, 5 δ", "spin": 1, "S²": 0.77, "highest_filled_level_eV": -2.96, "dipole_D": -1.31, "next_configuration_eV": 0.94, "starts_tried": 14}, {"distance_Å": 1.4, "screening": 0.00345, "electrons": "24 σ, 20 π, 5 δ", "spin": 1, "S²": 0.77, "highest_filled_level_eV": -2.88, "dipole_D": -1.38, "next_configuration_eV": 0.91, "starts_tried": 14}, {"distance_Å": 1.5, "screening": 0.00244, "electrons": "24 σ, 20 π, 5 δ", "spin": 1, "S²": 0.78, "highest_filled_level_eV": -2.87, "dipole_D": -1.48, "next_configuration_eV": 0.75, "starts_tried": 18}, {"distance_Å": 1.6, "screening": 0.00171, "electrons": "24 σ, 20 π, 5 δ", "spin": 1, "S²": 0.79, "highest_filled_level_eV": -2.9, "dipole_D": -1.61, "next_configuration_eV": 0.57, "starts_tried": 18}, {"distance_Å": 1.8, "screening": 0.000834, "electrons": "24 σ, 20 π, 5 δ", "spin": 1, "S²": 0.83, "highest_filled_level_eV": -2.99, "dipole_D": -1.96, "next_configuration_eV": 0.26, "starts_tried": 18}, {"distance_Å": 2.0, "screening": 0.000431, "electrons": "24 σ, 20 π, 5 δ", "spin": 1, "S²": 0.89, "highest_filled_level_eV": -3.1, "dipole_D": -2.31, "next_configuration_eV": 0.06, "starts_tried": 18}, {"distance_Å": 2.2, "screening": 0.000238, "electrons": "24 σ, 21 π, 4 δ", "spin": 1, "S²": 1.2, "highest_filled_level_eV": -2.85, "dipole_D": -1.74, "next_configuration_eV": 0.05, "starts_tried": 22}, {"distance_Å": 2.4, "screening": 0.000138, "electrons": "24 σ, 21 π, 4 δ", "spin": 1, "S²": 1.21, "highest_filled_level_eV": -2.97, "dipole_D": -1.53, "next_configuration_eV": 0.1, "starts_tried": 18}, {"distance_Å": 2.6, "screening": 8.77e-05, "electrons": "24 σ, 21 π, 4 δ", "spin": 1, "S²": 1.21, "highest_filled_level_eV": -3.06, "dipole_D": -1.3, "next_configuration_eV": 0.12, "starts_tried": 18}, {"distance_Å": 2.8, "screening": 5.85e-05, "electrons": "24 σ, 21 π, 4 δ", "spin": 1, "S²": 1.21, "highest_filled_level_eV": -3.11, "dipole_D": -1.05, "next_configuration_eV": 0.11, "starts_tried": 18}, {"distance_Å": 3.0, "screening": 3.89e-05, "electrons": "24 σ, 21 π, 4 δ", "spin": 1, "S²": 1.2, "highest_filled_level_eV": -3.14, "dipole_D": -0.82, "next_configuration_eV": 0.1, "starts_tried": 18}, {"distance_Å": 3.25, "screening": 2.19e-05, "electrons": "24 σ, 21 π, 4 δ", "spin": 1, "S²": 1.2, "highest_filled_level_eV": -3.16, "dipole_D": -0.57, "next_configuration_eV": 0.07, "starts_tried": 19}]}, "convergence_with_the_basis": [{"distance_Å": 0.3, "r²SCAN_eV": {"double_zeta": 3095.7, "triple_zeta": 3077.0, "quadruple_zeta": 3075.3}, "triple_over_quadruple_in_%": 0.1}, {"distance_Å": 0.7, "r²SCAN_eV": {"double_zeta": 274.7, "triple_zeta": 273.0, "quadruple_zeta": 272.6}, "triple_over_quadruple_in_%": 0.1}, {"distance_Å": 1.2, "r²SCAN_eV": {"double_zeta": 31.21, "triple_zeta": 30.94, "quadruple_zeta": 30.86}, "triple_over_quadruple_in_%": 0.3}, {"distance_Å": 1.8, "r²SCAN_eV": {"double_zeta": 2.643, "triple_zeta": 2.602, "quadruple_zeta": 2.596}, "triple_over_quadruple_in_%": 0.3}], "against_VASP": {"about": "How close VASP's PAW files can come. These are other runs than those above: r²SCAN without spin and with Fermi smearing of 0.3 eV, for the pair and its atoms, so that both codes treat spin and occupations alike. The values are free energies. VASP had its PBE-made files, a cubic box of 11 Å and the stated cutoff. Its error is against PySCF with all electrons, and includes those of its frozen cores, its overlapping spheres, its cutoff and its box, and that of PySCF's basis. The box's reached 3.5% in tests with Cs, at 3 eV. VASP's error is given as a percentage only where the all-electron repulsion is over 3 eV. A null is a run that didn't converge or finish, as VASP's may not where its spheres overlap far.", "values": [{"distance_Å": 0.8, "all_electrons_eV": 163.7, "VASP_eV": {"Ne and Y_sv at 400 eV": 214.0, "Ne_GW and Y_sv_GW at 900 eV": 184.9}, "error_in_%": {"Ne and Y_sv at 400 eV": 30.7, "Ne_GW and Y_sv_GW at 900 eV": 13.0}}, {"distance_Å": 0.9, "all_electrons_eV": 103.1, "VASP_eV": {"Ne and Y_sv at 400 eV": 142.8, "Ne_GW and Y_sv_GW at 900 eV": 113.3}, "error_in_%": {"Ne and Y_sv at 400 eV": 38.6, "Ne_GW and Y_sv_GW at 900 eV": 9.9}}, {"distance_Å": 1.0, "all_electrons_eV": 67.77, "VASP_eV": {"Ne and Y_sv at 400 eV": 97.49, "Ne_GW and Y_sv_GW at 900 eV": 71.49}, "error_in_%": {"Ne and Y_sv at 400 eV": 43.8, "Ne_GW and Y_sv_GW at 900 eV": 5.5}}, {"distance_Å": 1.1, "all_electrons_eV": 45.7, "VASP_eV": {"Ne and Y_sv at 400 eV": 65.67, "Ne_GW and Y_sv_GW at 900 eV": 46.7}, "error_in_%": {"Ne and Y_sv at 400 eV": 43.7, "Ne_GW and Y_sv_GW at 900 eV": 2.2}}, {"distance_Å": 1.2, "all_electrons_eV": 30.96, "VASP_eV": {"Ne and Y_sv at 400 eV": 42.43, "Ne_GW and Y_sv_GW at 900 eV": 31.18}, "error_in_%": {"Ne and Y_sv at 400 eV": 37.0, "Ne_GW and Y_sv_GW at 900 eV": 0.7}}, {"distance_Å": 1.3, "all_electrons_eV": 20.83, "VASP_eV": {"Ne and Y_sv at 400 eV": 26.3, "Ne_GW and Y_sv_GW at 900 eV": 20.89}, "error_in_%": {"Ne and Y_sv at 400 eV": 26.3, "Ne_GW and Y_sv_GW at 900 eV": 0.3}}, {"distance_Å": 1.4, "all_electrons_eV": 13.87, "VASP_eV": {"Ne and Y_sv at 400 eV": 15.95, "Ne_GW and Y_sv_GW at 900 eV": 13.92}, "error_in_%": {"Ne and Y_sv at 400 eV": 15.1, "Ne_GW and Y_sv_GW at 900 eV": 0.4}}, {"distance_Å": 1.5, "all_electrons_eV": 9.146, "VASP_eV": {"Ne and Y_sv at 400 eV": 9.76, "Ne_GW and Y_sv_GW at 900 eV": 9.199}, "error_in_%": {"Ne and Y_sv at 400 eV": 6.7, "Ne_GW and Y_sv_GW at 900 eV": 0.6}}, {"distance_Å": 1.6, "all_electrons_eV": 5.994, "VASP_eV": {"Ne and Y_sv at 400 eV": 6.133, "Ne_GW and Y_sv_GW at 900 eV": 6.031}, "error_in_%": {"Ne and Y_sv at 400 eV": 2.3, "Ne_GW and Y_sv_GW at 900 eV": 0.6}}, {"distance_Å": 1.8, "all_electrons_eV": 2.562, "VASP_eV": {"Ne and Y_sv at 400 eV": 2.59, "Ne_GW and Y_sv_GW at 900 eV": 2.569}}, {"distance_Å": 2.0, "all_electrons_eV": 1.133, "VASP_eV": {"Ne and Y_sv at 400 eV": 1.155, "Ne_GW and Y_sv_GW at 900 eV": 1.13}}]}, "notes_on_the_results": {"doubts": ["At 0.9, 1 Å a coupled-cluster amplitude is over 0.25, so one determinant describes the pair poorly, and MP2 and CCSD(T) are less sure there."]}, "run_times": ["a free atom's levels in PySCF, in r²SCAN and then Hartree–Fock, to choose its frozen core, 2 runs (1 atoms): 2 to 4 s each on 16 vCPUs (AMD EPYC).", "all-electron runs of a free atom in PySCF: a search of its configurations in r²SCAN, and then LDA, PBE0, ωB97M-V, Hartree–Fock, MP2 and CCSD(T), 2 runs (1 atoms): 15 to 235 s each on 16 vCPUs (AMD EPYC).", "all-electron runs of the pair at each distance in PySCF: a search of its configurations in r²SCAN, and then LDA, PBE0, ωB97M-V, Hartree–Fock, MP2 and CCSD(T) (2 atoms): 2,411 s on 32 vCPUs (AMD EPYC).", "a search of the pair's configurations, in all-electron Hartree–Fock in PySCF (2 atoms): 1,345 s on 16 vCPUs (AMD EPYC).", "all-electron runs of a free atom in PySCF, from each high-spin filling of its s and d orbitals: r²SCAN, LDA, PBE0, ωB97M-V, Hartree–Fock, MP2 and CCSD(T) (1 atoms): 171 s on 16 vCPUs (AMD EPYC).", "all-electron r²SCAN single points without spin in PySCF, of the pair and its atoms (2 atoms): 69 s on 16 vCPUs (AMD EPYC)."]}